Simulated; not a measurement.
{"material": "P4/mmm TiAl(001) on Fm-3m TaC(100)", "family": "joints between two conductors", "design": {"substrate": "TaC", "film": "TiAl", "fit": 1}, "method": "One abrupt interface between two stoichiometric slabs in vacuum, at 0 K, with the film strained to the substrate. Indices are on the axes of each space group's standard setting. Each crystal was relaxed beforehand in r²SCAN+rVV10 in VASP. The learned potential PET-MAD ranked its faces and endings, and with D3 chose the arrangement, and but for magnetic metals and some other magnets set the film's thinning and inner displacements and each slab's far face, which DFT holds as they are. r²SCAN+rVV10 in our DFT code (PAW, 480 eV, dipole correction) relaxed up to 6 Å on each side of the interface, and the same atoms of each slab alone, for up to three pairs of endings. The values are those of the pair with the highest work of separation less the cost of its two cuts, which is the potential's less what the bare slabs gain in DFT.", "check_against_measurements": {"summary": "The works were compared with published values for 30 pairs. The 6 pairs of solid elements, whose values rest on estimated surface energies, were 0.27 J/m² off (root mean square), but the 24 of a metal on a carbide, nitride or boride, mostly measured as liquid drops and then raised by 28% (the median by which the solid metals' calculated surface energies exceed their liquids' measured surface tensions), were 1.3 J/m² too high on average, and their differences hardly beat predicting none (1.15 against 1.26 J/m²). The work functions of 41 faces, nearly all of elements, were 0.31 eV off, and 0.11 eV too low on average. Works between other compounds, and the distance, are unchecked. About a fifth of the library was added after this comparison: most of its magnets, ordered alloys and semimetals, every crystal of over 24 atoms, and those with Pr, Nd or a noble gas.", "properties": {"work of separation": {"bar": "missed, with an error in a change of 1.18 J/m², against a bar of 0.45 and 1.44 for predicting no change", "least_change_taken_as_resolved": "1.45 J/m²"}, "contact potential": {"bar": "missed, with an error in a change of 0.41 eV, against a bar of 0.30 and 0.82 for predicting no change", "least_change_taken_as_resolved": "0.45 eV"}}}, "warnings": ["Nothing tests how far the two crystals would react in time, or whether this interface could be grown. Other faces, endings or oxygen contents can give very different values."], "substrate": {"formula": "TaC", "space_group": "Fm-3m", "lattice_lengths_A": [4.455, 4.455, 4.455], "face": "(100)", "cells_in_the_ending": 1, "outer_planes_before_relaxing": "TaC, TaC at 2.2 Å", "on_the_relaxed_bare_face": "each element's outermost atom lies at a depth of 0.0 Å for C and 0.2 Å for Ta", "bare_work_function_eV": 3.68}, "film": {"formula": "TiAl", "space_group": "P4/mmm", "lattice_lengths_A": [2.806, 2.806, 4.061], "face": "(001)", "cells_in_the_ending": 1, "outer_planes_before_relaxing": "Ti, Al at 2.0 Å", "on_the_relaxed_bare_face": "each element's outermost atom lies at a depth of 0.0 Å for Ti and 1.9 Å for Al", "note": "The lattice lengths are the unstrained crystal's, and the bare levels the strained film's.", "bare_work_function_eV": 4.69}, "fit": "5 cells of TiAl(001) on 4 of TaC(100), with [2-10] along [011], in 39.7 Å² and 78 atoms; the film is strained by +0.4% and +0.4% in the plane and −0.4% along its normal", "values": {"work_of_separation_J_per_m2": 4.12, "shortest_distance_across_A": 2.12, "contact_potential_eV": 1.01}, "standard_errors": {}, "definitions": {"work_of_separation_J_per_m2": "The energy to part the interface into two relaxed slabs, with the film still strained.", "shortest_distance_across_A": "The shortest distance between an atom of the substrate and one of the film.", "contact_potential_eV": "The film's work function less the substrate's, on the bare faces that join."}, "search": ["the learned potential PET-MAD, with D3's dispersion, relaxed 32 placings of 2 pairs of endings, and has a work of separation of 4.30 J/m² for this one", "TaC ends, before relaxing and in one cell of its face, in TaC, TaC at 2.2 Å", "TiAl ends, before relaxing and in one cell of its face, in Ti, Al at 2.0 Å"], "other_endings": [], "bonding": "shortest distance across 2.12 Å (Ti–C, the film's atom first); contacts within 1.17 times their covalent radii and 0.7 Å of both atoms' shortest: Ti–C 22.7 per nm² at 2.12–2.38 Å, Ti–Ta 20.2 per nm² at 2.68–3.05 Å", "structure": {"cell_A": [[6.301, 0.0, 0.0], [0.0, 6.301, 0.0], [0.0, 0.0, 38.4]], "symbols": "Ta C Ta C Ta C Ta C Ta C Ta C Ta C Ta C Ta C Ta C Ta C Ta C Ta C Ta C Ta C Ta C Ta C Ta C Ta C Ta C Ta C Ta C Ta C Ta C Al Ti Al Ti Al Ti Al Ti Al Ti Al Ti Al Ti Al Ti Al Ti Al Ti Al Ti Al Ti Al Ti Al Ti Al Ti", "substrate_atoms": 48, "positions_from_the_learned_potential_A": [[1.58, 1.58, 7.76], [0.0, 3.15, 7.54], [0.0, 6.3, 9.9], [1.58, 1.58, 9.82], [1.58, 1.58, 12.07], [3.15, -0.0, 12.07], [0.01, 0.0, 14.28], [1.58, 1.58, 14.32], [1.58, 1.57, 16.56], [0.01, 6.3, 16.49], [6.25, 6.22, 18.62], [1.58, 1.57, 18.98], [1.58, 4.73, 7.76], [0.0, 0.0, 7.54], [0.0, 3.15, 9.9], [1.58, 4.73, 9.82], [1.58, 4.73, 12.07], [3.15, 3.15, 12.07], [6.3, 3.15, 14.28], [1.57, 4.72, 14.28], [1.58, 4.72, 16.48], [0.0, 3.15, 16.49], [0.09, 3.09, 18.62], [1.58, 4.72, 18.74], [4.73, 1.58, 7.76], [3.15, 3.15, 7.54], [3.15, 6.3, 9.9], [4.73, 1.58, 9.82], [4.73, 1.58, 12.07], [6.3, -0.0, 12.07], [3.15, 6.29, 14.28], [4.73, 1.57, 14.31], [4.73, 1.57, 16.51], [3.15, 6.3, 16.49], [3.08, 0.06, 18.62], [4.73, 1.58, 19.55], [4.73, 4.73, 7.76], [3.15, 0.0, 7.54], [3.15, 3.15, 9.9], [4.73, 4.73, 9.82], [4.73, 4.73, 12.07], [6.3, 3.15, 12.07], [3.15, 3.15, 14.28], [4.73, 4.73, 14.32], [4.73, 4.72, 16.56], [3.15, 3.15, 16.49], [3.22, 3.23, 18.62], [4.73, 4.72, 18.98], [3.47, 4.09, 30.86], [4.1, 5.98, 28.96], [3.47, 4.09, 26.93], [4.11, 5.98, 24.93], [3.43, 4.09, 22.92], [4.3, 5.99, 20.94], [4.73, 1.57, 30.86], [5.36, 3.46, 28.96], [4.73, 1.57, 26.93], [5.36, 3.47, 24.94], [4.73, 1.58, 23.0], [5.16, 3.46, 20.94], [0.95, 2.83, 30.86], [1.58, 4.72, 28.96], [0.95, 2.83, 26.93], [1.58, 4.72, 24.94], [0.94, 2.88, 22.92], [1.58, 4.73, 20.86], [2.21, 0.31, 30.86], [2.84, 2.2, 28.96], [2.21, 0.31, 26.93], [2.84, 2.2, 24.93], [2.22, 0.27, 22.92], [2.85, 2.0, 20.94], [5.99, 5.35, 30.86], [0.32, 0.94, 28.96], [5.99, 5.35, 26.93], [0.33, 0.95, 24.94], [6.03, 5.36, 22.92], [0.31, 1.15, 20.94]], "relaxed_positions_A": [[1.58, 1.58, 7.76], [0.0, 3.15, 7.54], [0.0, 6.3, 9.9], [1.58, 1.58, 9.82], [1.58, 1.58, 12.07], [3.15, 0.0, 12.07], [-0.01, -0.0, 14.34], [1.58, 1.58, 14.3], [1.58, 1.57, 16.55], [0.01, 6.3, 16.51], [6.24, 6.22, 18.63], [1.58, 1.57, 19.04], [1.58, 4.73, 7.76], [0.0, 0.0, 7.54], [0.0, 3.15, 9.9], [1.58, 4.73, 9.82], [1.58, 4.73, 12.07], [3.15, 3.15, 12.07], [6.31, 3.15, 14.34], [1.58, 4.72, 14.28], [1.58, 4.72, 16.5], [0.0, 3.16, 16.51], [0.08, 3.08, 18.63], [1.58, 4.73, 18.77], [4.73, 1.58, 7.76], [3.15, 3.15, 7.54], [3.15, 6.3, 9.9], [4.73, 1.58, 9.82], [4.73, 1.58, 12.07], [6.3, 0.0, 12.07], [3.15, 6.31, 14.34], [4.73, 1.57, 14.31], [4.73, 1.58, 16.5], [3.15, 6.29, 16.51], [3.07, 0.06, 18.63], [4.73, 1.58, 19.59], [4.73, 4.73, 7.76], [3.15, 0.0, 7.54], [3.15, 3.15, 9.9], [4.73, 4.73, 9.82], [4.73, 4.73, 12.07], [6.3, 3.15, 12.07], [3.15, 3.15, 14.34], [4.73, 4.73, 14.3], [4.73, 4.73, 16.55], [3.15, 3.15, 16.51], [3.22, 3.23, 18.63], [4.73, 4.73, 19.04], [3.47, 4.09, 30.95], [4.1, 5.98, 29.05], [3.47, 4.1, 27.02], [4.1, 5.98, 25.02], [3.43, 4.08, 22.98], [4.31, 5.99, 20.98], [4.73, 1.57, 30.95], [5.36, 3.46, 29.05], [4.73, 1.58, 27.02], [5.35, 3.47, 25.02], [4.73, 1.58, 23.06], [5.15, 3.46, 20.98], [0.95, 2.83, 30.95], [1.58, 4.72, 29.05], [0.95, 2.84, 27.02], [1.58, 4.73, 25.0], [0.93, 2.87, 22.98], [1.58, 4.73, 20.89], [2.21, 0.31, 30.95], [2.84, 2.2, 29.05], [2.21, 0.31, 27.02], [2.83, 2.2, 25.02], [2.22, 0.28, 22.98], [2.84, 1.99, 20.98], [5.99, 5.35, 30.95], [0.32, 0.94, 29.05], [5.99, 5.36, 27.02], [0.32, 0.95, 25.02], [6.03, 5.37, 22.98], [0.31, 1.16, 20.98]], "largest_force_eV_per_A": 0.062}, "run_times": ["structure search with the learned potential PET-MAD and D3 (78 atoms): 165 s on 16 vCPUs (AMD EPYC).", "r²SCAN+rVV10 relaxation of a slab in our DFT code, 3 runs (30 to 78 atoms): 38 to 154 s each on 16 vCPUs (AMD EPYC, Intel Xeon).", "r²SCAN+rVV10 single point of a slab in our DFT code, 3 runs (30 to 78 atoms): 21 to 86 s each on 16 vCPUs (AMD EPYC, Intel Xeon)."]}